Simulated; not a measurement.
{"formula": "LiCdPO4", "space_group": "Pnma", "property": "band gap", "method": {"name": "HSE06, without phonons or spin–orbit coupling, but for the values that name the coupling", "program": "dft", "known_error": "In our tests on crystals other than halides to which it gave 4 to 6 eV, HSE06 missed 14 measured band gaps by 0.4 eV on average, nearly always too narrow, and 28 edges of absorption by as much, either way."}, "notes": ["Coordinates of k are in the reciprocal axes of the conventional cell."], "values": {"band_gap_eV": 5.22, "gap_type": "indirect, but nearly direct", "valence_top_at": "zone-boundary point k = (0, 0.5, 0.5)", "conduction_bottom_at": "Γ", "least_direct_gap_eV": 5.24, "least_direct_gap_at": "Γ", "band_gap_with_spin_orbit_eV": 5.21}, "structure": {"cell": {"a": 10.726, "b": 6.302, "c": 4.784}, "sites": [["Li", "4a", 0, 0, 0], ["Cd", "4c", 0.2174, 0.25, 0.4538], ["P", "4c", 0.413, 0.25, 0.8957], ["O", "4c", 0.0459, 0.25, 0.7285], ["O", "4c", 0.4099, 0.25, 0.2142], ["O", "8d", 0.1542, 0.5543, 0.2646]], "relaxed_in": "r²SCAN", "starting_structure": "a calculated one from the Materials Project"}, "ground_state": {"method": "r²SCAN", "program": "dft", "energy_above_hull_meV_per_atom": 0, "band_gap_eV": 4.07, "magnetic_order": "none"}, "notes_on_the_results": {"notes": ["The gap with spin–orbit coupling is HSE06's, less the 0.01 eV that the coupling takes from the gap in r²SCAN on this structure."]}, "run_times": {"this_property": ["HSE06 single point with band energies (28 atoms, 16 k-points, bands at 4 k-points): 22 s on 16 vCPUs (AMD EPYC).", "r²SCAN+SOC single point with band energies (28 atoms, 36 k-points, with a search for the band edges over many further k-points): 20 s on 16 vCPUs (AMD EPYC).", "Together these used 11 vCPU-minutes.", "Of these, the runs added for a study of the band edges with spin–orbit coupling (methods run: r²SCAN+SOC) used 5.3 vCPU-minutes.", "A calculation may also rest on runs that weren't added for it."]}}